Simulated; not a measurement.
{"formula": "Ag4AuF5", "space_group": "Immm", "property": "magnetic ground state among collinear orders", "method": {"name": "r²SCAN", "program": "dft", "known_error": "On oxides and halides that come out as metals without a U in our tests, it told rightly whether a magnet has a net moment or is an antiferromagnet in 25 of 44, and gave moments to 32 of 38 that have no magnetic order. Its competing phases and elements may have used any of our builds. Put on one zero, their energies agreed within 0.13 meV per atom in nine of ten, but about one magnetic run in fifty ended in another state."}, "notes": ["The moments are spins alone, and a site's is that within a sphere whose radius is about 0.4 of its atom's shortest bond.", "A label such as Ag1 counts that element's sites, in the structure's order.", "The values with spin–orbit coupling rest on a further run, with no atom moved and the spins started along c. All the others leave it out.", "Without a U, r²SCAN can turn an insulating oxide or halide with moments into a metal.", "r²SCAN can give a metal moments that are too large, or that the real one lacks, and can choose the wrong order."], "caution": "Some of these results are doubtful; see the notes after them.", "structure": {"cell": {"a": 3.292, "b": 7.385, "c": 12.842}, "sites": [["Ag", "4g", 0, 0.2199, 0], ["Ag", "4i", 0, 0, 0.2773], ["Au", "2c", 0.5, 0.5, 0], ["F", "2b", 0, 0.5, 0.5], ["F", "8l", 0, 0.2486, 0.162]], "relaxed_in": "r²SCAN", "starting_structure": "a calculated one from the Alexandria database"}, "values": {"magnetic_order": "antiferromagnetic", "kind_of_order_is_decided_in_this_method": true, "net_moment_μB_per_formula_unit": 0.0, "site_moments_μB": {"Ag1": [0.18, -0.18], "F2": [0.05, -0.05]}, "with_spin_orbit": {"sizes_of_spin_moments_μB": {"Ag": {"from": 0.01, "to": 0.18}}}, "without_it_on_the_same_k_points": {"sizes_of_spin_moments_μB": {"Ag": {"from": 0.01, "to": 0.19}}}, "list_of_orders": [{"order": "the ground state's order (spins opposed in none of the Ag1–Ag1 pairs at 3.25 Å, all at 3.29 Å and all at 4.62 Å)", "energy_meV_per_magnetic_atom": -7.9}, {"order": "spins opposed in all of the Ag1–Ag1 pairs at 3.25 Å, all at 3.29 Å and none at 4.62 Å", "energy_meV_per_magnetic_atom": -3.8}, {"order": "no moments", "energy_meV_per_magnetic_atom": 0}]}, "ground_state": {"method": "r²SCAN", "program": "dft", "energy_above_hull_meV_per_atom": 119}, "notes_on_the_results": {"notes": ["By their coarse meshes of k-points, the list's energies can be several meV off.", "Spins are parallel out to 3.25 Å, and opposed in all of the Ag1–Ag1 pairs at 3.29 Å and in all at 4.14 Å. The spins form (110) layers 1.3 to 1.7 Å apart, two up and two down. The pairs that F bridges at over 140° are Ag–F–Ag at 4.62 Å (180°), all opposed.", "This is the lowest state found from ten collinear starts. The list's distances and energies, per magnetic atom, are from rougher runs with fewer k-points, on the structure relaxed from parallel spins. With the full k-points, and relaxed only where that promised a gain, this state lies 6.0 meV per magnetic atom below the state without moments. Relaxing this order promised next to no gain, so its structure is the one to which the parallel start relaxed. The atoms that count as magnetic here are half of the Ag."]}}